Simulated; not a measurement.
{"formula": "Mn2Au8Ga", "space_group": "C2/m", "property": "magnetic ground state among collinear orders", "method": {"name": "r²SCAN", "program": "dft", "known_error": "On metals of V to Ni other than oxides and halides in our tests, it told rightly whether a magnet has a net moment or is an antiferromagnet in 82 of 96, made strong magnets' net moments 14% too large on average, and gave moments to 13 of 22 that have no magnetic order. Its competing phases and elements may have used any of our builds. Put on one zero, their energies agreed within 0.13 meV per atom in nine of ten, but about one magnetic run in fifty ended in another state."}, "notes": ["The moments are spins alone, and a site's is that within a sphere whose radius is about 0.4 of its atom's shortest bond.", "The values with spin–orbit coupling rest on a further run, with no atom moved and the spins started along c. All the others leave it out.", "Plain r²SCAN's moments in the antiferromagnetic metals that we tested were about right where the measured ones are large, but 1 to 2 μB too high where those are about 2 μB or less. Plain r²SCAN also gives moments, small or large, to many metals that have no magnetic order."], "caution": "Some of these results are doubtful; see the notes after them.", "structure": {"cell": {"a": 14.541, "b": 4.15, "c": 6.492, "beta": 107.37}, "sites": [["Mn", "4i", 0.2776, 0, 0.3576], ["Au", "4i", 0.0984, 0, 0.4453], ["Au", "4i", 0.1789, 0, 0.9101], ["Au", "4i", 0.3566, 0, 0.8076], ["Au", "4i", 0.4556, 0, 0.2726], ["Ga", "2a", 0, 0, 0]], "relaxed_in": "r²SCAN", "starting_structure": "a calculated one from the Alexandria database"}, "values": {"magnetic_order": "antiferromagnetic", "kind_of_order_is_decided_in_this_method": true, "net_moment_μB_per_formula_unit": 0.0, "site_moments_μB": {"Mn": [4.26, -4.26]}, "with_spin_orbit": {"sizes_of_spin_moments_μB": {"Mn": 4.26}}, "without_it_on_the_same_k_points": {"sizes_of_spin_moments_μB": {"Mn": 4.27}}, "list_of_orders": [{"order": "parallel spins", "energy_meV_per_magnetic_atom": 0}, {"order": "the ground state's order (spins opposed in all of the Mn–Mn pairs at 3.15 Å, none at 4.88 Å, all at 5.99 Å and all at 6.51 Å)", "energy_meV_per_magnetic_atom": 5.2}, {"order": "spins opposed in none of the Mn–Mn pairs at 3.15 Å, none at 4.88 Å, half at 5.99 Å and none at 6.51 Å", "energy_meV_per_magnetic_atom": 11.6}, {"order": "spins opposed in half of the Mn–Mn pairs at 3.15 Å, half at 4.88 Å, none at 5.99 Å and all at 6.51 Å", "energy_meV_per_magnetic_atom": 12.6}]}, "ground_state": {"method": "r²SCAN", "program": "dft", "energy_above_hull_meV_per_atom": 45}, "notes_on_the_results": {"notes": ["By their coarse meshes of k-points, the list's energies can be several meV off.", "Spins are opposed in all of the Mn–Mn pairs at 3.04 Å and in none at 4.15 Å. The spins form (001) layers 1.8 to 4.4 Å apart, two up and two down.", "This is the lowest state found from 13 collinear starts. The list's distances and energies, per Mn, are from rougher runs with fewer k-points, on the structure relaxed from parallel spins. With the two compared states relaxed and with the full k-points, this state lies 18.3 meV per Mn below parallel spins. The list leaves out further states, from +13.4 up.", "This order ends lower than in the list, after a relaxation that strains the crystal by up to 1.4% and shifts atoms by up to 0.11 Å."]}}